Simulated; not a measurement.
{"formula": "InSe", "space_group": "P6_3/mmc", "property": "point defect", "of": {"defect": "Se vacancy"}, "method": {"name": "HSE06 supercell at one k-point, with the atoms held where r²SCAN+rVV10 left them after a search in PBEsol, and corrected for its size", "program": "VASP 6.6.1, with our DFT code for the band gap and the permittivities, and pydefect 0.10.1 for the correction", "known_error": "Seven anion vacancies' levels were 0.5 eV from measured ones on average."}, "notes": ["Charges from +2 to −2 were calculated, in a supercell of 56 atoms whose images lie 10.6 Å apart. There, at one mean-value k-point, away from Γ, VASP relaxed 15 defect structures with PBEsol, and then, with r²SCAN+rVV10, the best at each charge that the defect held. A relaxation stops, often at its first step in the second functional, once it is predicted to gain under 4 meV more in the first or 8 meV in the second, and that gain is counted. One that runs out of steps may have up to 50 meV left. The size correction (after Kumagai and Oba) uses a static permittivity of 7.4 to 10.5 by axis."], "caution": "The crystal's structure or ground state is in some doubt; see the notes after the results.", "values": {"host_band_gap_eV": 1.2, "stable_charges": [0], "transition_levels": []}, "structure": {"cell": {"a": 4.017, "c": 16.931}, "sites": [["In", "4f", "1/3", "2/3", 0.1677], ["Se", "4f", "1/3", "2/3", 0.5928]], "relaxed_in": "r²SCAN+rVV10", "starting_structure": "a calculated one from the Materials Project"}, "ground_state": {"method": "r²SCAN+rVV10", "program": "our DFT code", "energy_above_hull_meV_per_atom": 0, "magnetic_order": "none"}, "notes_on_the_results": {"notes": ["VASP then ran HSE06 on four of the defect's structures and on the perfect cell, with the atoms held. Those are the states that were stable in r²SCAN or might become so, and the hybrid hasn't tested any other charge. The valence-band top is the perfect cell's highest level, moved by r²SCAN's step from its k-point to the true top, and the gap of 1.2 eV is HSE06's by our DFT code.", "The defect is neutral at every Fermi level, with no level found in the gap. No positive state was found to be stable in the gap (though the crossing (+1/0) lies only 0.13 eV inside the valence band). No negative state was found to be stable in the gap (though the crossing (0/−1) lies only 0.06 eV inside the conduction band).", "Counting from the valence-band top, the study from r²SCAN+rVV10's energies, in the same gap, has (0/−1) at 1.12 eV.", "At a charge of 0, its 3 nearest In (at first 2.64 Å away) move about 0.35 Å inwards.", "The remaining notes are on the crystal's structure and ground state.", "At its size, the gap in r²SCAN+rVV10 is typically 20 to 40% too narrow, by our tests, and can be under half the real one."]}, "run_times": {"this_property": ["Our DFT code, r²SCAN single point, 2 runs (8 atoms): 5 s (72 k-points) and 9 s (243 k-points) on 4 vCPUs (Intel Xeon 6975P-C).", "Our DFT code, r²SCAN single point with band energies, 3 runs (8 atoms): from 6 s (98 k-points, bands at 4 k-points) to 9 s (128 k-points, bands at 78 k-points) on 4 vCPUs, summing to 23 s.", "Our DFT code, HSE06 single point (8 atoms, 98 k-points): 26 s on 16 vCPUs (AMD EPYC).", "Our DFT code, r²SCAN DFPT Γ-point phonons, permittivity and Born charges with their ground state (8 atoms, 128 k-points, 128-point k-mesh for the density and further k-points of its own for the field's response): 24 s on 16 vCPUs (AMD EPYC).", "pydefect, finite-size charge corrections, 19 runs: 2 to 4 s each on 4 vCPUs, summing to 50 s.", "Its runs, timed or not, include those on the perfect crystal, and the semilocal search for the defect's structures."]}}